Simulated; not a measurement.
{"formula": "YTiCo2", "space_group": "P4/mmm", "property": "electric field gradients and quadrupole couplings", "method": {"name": "r²SCAN", "program": "dft", "known_error": "In our tests on 74 crystals, none a known magnet or with a U, 83 quadrupole couplings lay typically 10% from the measured ones, but small ones can be far off, and in four salts with nearly degenerate d orbitals Fe's Mössbauer splittings were mostly 1.6 to 3 times too large."}, "notes": ["The gradients are for atoms at rest. Vzz is the tensor's principal value of largest size. A coupling is the size of eQVzz/h, for the isotope's tabulated quadrupole moment Q (Stone, IAEA, INDC(NDS)-0833, 2021).", "The gradients are those of the magnetic state, whose order, uneven filling of the orbitals or slight distortion can give a site a gradient or an asymmetry that the structure's symmetry forbids. Where it makes a site's atoms differ, the largest is given. An NQR line leaves out the hyperfine field of that order, which would split it.", "The remaining notes are on the crystal's structure and ground state.", "r²SCAN puts the magnetic metals Cr, Fe and Co too low in energy beside many of their compounds, so one that has been made can seem unstable, most of all where that element is among its competing phases.", "r²SCAN can give a metal moments that are too large, or that the real one lacks, and can choose the wrong order."], "caution": "Some of these results are doubtful; see the notes after them.", "structure": {"cell": {"a": 3.119, "c": 6.6}, "sites": [["Y", "1a", 0, 0, 0], ["Ti", "1b", 0, 0, 0.5], ["Co", "2h", 0.5, 0.5, 0.2959]], "relaxed_in": "r²SCAN", "starting_structure": "a calculated one from the Alexandria database"}, "values": {"sites": {"Y": {"Vzz_1e21_V_per_m2": -10.1, "asymmetry": 0.0}, "Ti": {"Vzz_1e21_V_per_m2": 2.77, "asymmetry": 0.0, "isotope": "49Ti", "quadrupole_coupling_size_MHz": 16.5, "highest_NQR_line_MHz": 3.54}, "Co": {"Vzz_1e21_V_per_m2": -1.97, "asymmetry": 0.0, "Vzz_axis": "along c (towards a neighbouring Co)", "isotope": "59Co", "quadrupole_coupling_size_MHz": 20.0, "highest_NQR_line_MHz": 4.29}}}, "ground_state": {"method": "r²SCAN", "program": "dft", "energy_above_hull_meV_per_atom": 64, "magnetic_order": "antiferromagnetic"}, "notes_on_the_results": {"notes": ["By Löwdin's projections, Co's d orbitals hold 7.83 electrons, and dxy + dx²−y² − (dxz + dyz)/2 − dz² is 0.00, with z along the axis of Vzz. These counts move charge from anions to cations, so they compare only between sites with like neighbours, and to about 0.03 electron. A positive imbalance makes Vzz more positive, but uneven p orbitals, which aren't counted, often outweigh it.", "At Y and Ti, a coarser mesh of k-points may change the gradient by up to a quarter, or by 0.04 × 10²¹ V/m² where it is small."]}, "run_times": {"this_property": ["r²SCAN single point with electric field gradients, 2 runs (8 atoms, spin-polarised): 15 s (1,452 k-points) and 32 s (3,136 k-points) on 16 vCPUs (AMD EPYC).", "r²SCAN single point (8 atoms, 1,734 k-points, spin-polarised): 30 s on 16 vCPUs (AMD EPYC).", "Together these used 21 vCPU-minutes."]}}